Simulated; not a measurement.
{"formula": "Sr10MgRu4O20", "space_group": "I4/m", "property": "Mössbauer parameters", "of": {"nucleus": "99Ru"}, "method": {"name": "r²SCAN", "program": "dft", "known_error": "In our tests its isomer shifts missed 11 measured ones by 0.06 mm/s on average, of a range of 1.9."}, "notes": ["The parameters are for atoms at rest. Velocities are for the γ ray of 89.4 keV. The coupling is eQVzz, for the excited level's tabulated quadrupole moment Q of +231 mb (Stone, IAEA, INDC(NDS)-0833, 2021).", "The hyperfine field rests on the calculated magnetic order, leaves out its orbital and dipolar parts, which can be as large, and isn't given as a value. In our tests on two oxides, with parallel spins, it was 0.9 and 2.9 times the measured one.", "The isomer shift is against Ru metal, from the density at the nucleus by a straight line that is fitted to the measured shifts of 11 sites. Four of those are complex ions, which we calculated in salts of our own choice. We haven't compared this nucleus's calculated couplings with measured ones.", "The gradients are those of the magnetic state, whose order, uneven filling of the orbitals or slight distortion can give a site a gradient or an asymmetry that the structure's symmetry forbids.", "The gradient at Ru depends on how its open d shell is filled, which spin–orbit coupling, left out here, can change. In our tests on four salts of Fe with nearly degenerate d orbitals, the splittings were mostly 1.6 to 3 times too large.", "The remaining notes are on the crystal's structure and ground state.", "r²SCAN can choose the wrong magnetic order, or give one to a crystal that really has none."], "caution": "The crystal's structure or ground state is in some doubt; see the notes after the results.", "structure": {"cell": {"a": 8.677, "c": 12.734}, "sites": [["Sr", "4e", 0, 0, 0.3535], ["Sr", "16i", 0.0971, 0.2926, 0.1468], ["Mg", "2a", 0, 0, 0], ["Ru", "8h", 0.199, 0.6006, 0], ["O", "4c", 0, 0.5, 0], ["O", "4e", 0, 0, 0.1662], ["O", "8h", 0.1009, 0.7923, 0], ["O", "8h", 0.2988, 0.3991, 0], ["O", "16i", 0.1016, 0.2988, 0.3399]], "relaxed_in": "r²SCAN", "starting_structure": "a guess, made by putting other elements into another crystal's structure, and relaxing or resizing it with learned potentials"}, "values": {"sites": {"Ru": {"isomer_shift_mm_per_s": -0.09, "quadrupole_coupling_mm_per_s": 0.38, "Vzz_1e21_V_per_m2": 4.93, "asymmetry": 0.66, "Vzz_axis": "at right angles to c (towards a neighbouring O)", "contact_hyperfine_field_T": null}}}, "ground_state": {"method": "r²SCAN", "program": "dft", "energy_above_hull_meV_per_atom": 0, "magnetic_order": "antiferromagnetic"}, "notes_on_the_results": {"notes": ["At Ru the calculation gives a contact hyperfine field of size 37.4 T.", "By Löwdin's projections, Ru's d orbitals hold 6.13 electrons, and dxy + dx²−y² − (dxz + dyz)/2 − dz² is +0.30, with z along the axis of Vzz. These counts move charge from anions to cations, so they compare only between sites with like neighbours, and to about 0.03 electron. A positive imbalance makes Vzz more positive, but uneven p orbitals, which aren't counted, often outweigh it.", "The remaining notes are on the crystal's structure and ground state.", "Against the structure on which the magnetic orders were first compared, the lowest one's relaxation strains the crystal by up to 1.1%.", "Without a U, the gap in r²SCAN of a compound with moments on an open d shell can be several times too narrow.", "The ground state leaves out spin–orbit coupling, which is strong on Ru, and can change or remove the moments, and with them the order and any gap."]}, "run_times": {"this_property": ["r²SCAN single point with electric field gradients (35 atoms, 75 k-points, spin-polarised): 48 s on 16 vCPUs (AMD EPYC).", "r²SCAN single point (35 atoms, 75 k-points, spin-polarised): 64 s on 16 vCPUs (AMD EPYC).", "Together these used 30 vCPU-minutes."]}}